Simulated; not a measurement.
{"formula": "V3O4F2", "space_group": "Pc", "property": "band gap and magnetic moments under pressure", "method": {"name": "r²SCAN+U (U = 1 eV on V), from cells of slightly less and more volume with the shape and atoms relaxed, at 0 K", "program": "dft", "known_error": "In our tests of r²SCAN on nine mostly stiff crystals without moments, the gap's dE/d ln V was on average 1.0 eV from the measured one and its dE/dP 7 meV per GPa, though a soft crystal's error per GPa can be many times that, and those tests say nothing of a magnet's slopes."}, "notes": ["The remaining notes are on the crystal's structure and ground state.", "In our tests on oxides, the gap in r²SCAN with a U missed measured ones by 0.5 eV on average, and was about as often too wide as too narrow.", "r²SCAN+U can choose the wrong magnetic order, or give one to a crystal that really has none."], "structure": {"cell": {"a": 4.561, "b": 4.582, "c": 10.239, "beta": 116.73}, "sites": [["V", "2a", 0, 0.2237, 0], ["V", "2a", 0.2332, 0.2706, 0.3145], ["V", "2a", 0.6183, 0.2533, 0.6597], ["O", "2a", 0.2418, 0.0589, 0.4894], ["O", "2a", 0.2997, 0.448, 0.1511], ["O", "2a", 0.9097, 0.0648, 0.1555], ["O", "2a", 0.9726, 0.4316, 0.8285], ["F", "2a", 0.5792, 0.0426, 0.8296], ["F", "2a", 0.6408, 0.4563, 0.484]], "relaxed_in": "r²SCAN+U (U = 1 eV on V)", "starting_structure": "a calculated one from the Materials Project"}, "values": {"gap_slope_with_pressure_meV_per_GPa": -11.2, "gap_slope_with_log_volume_eV": 2.0, "least_direct_gap_slope_with_log_volume_eV": 2.67, "log_moment_slope_with_log_volume": 0.19, "hydrostatic_bulk_modulus_GPa": 178}, "ground_state": {"method": "r²SCAN+U", "program": "dft", "energy_above_hull_meV_per_atom": 7, "band_gap_eV": 0.45, "magnetic_order": "ferromagnetic"}, "notes_on_the_results": {"notes": ["With 2% less and more volume (steps of 0.02 in ln V), and the shape and atoms relaxed, in the same magnetic order, the pressure changes by +3.76 and −3.38 GPa, which is a bulk modulus of 178 GPa. Each 1% of volume changes a by 0.44%, b by 0.36% and c by 0.24%, and the angles too.", "The r²SCAN+U gap changes by −39 meV when squeezed and by +41 meV when stretched, so dE/d ln V is 2.00 eV and dE/dP is −11.2 meV per GPa.", "The least direct gap changes by −53 meV when squeezed and by +54 meV when stretched, so its dE/d ln V is 2.67 eV and its dE/dP is −15.0 meV per GPa.", "The integral of the spin density's size, which is 0.62 μB per atom, changes by −0.38% when squeezed and by +0.38% when stretched, so d ln m/d ln V is 0.19. The net moment doesn't change.", "The remaining notes are on the crystal's structure and ground state.", "The crystal's structure is within 0.1 Å of space group P2_1/c.", "Another structure of this formula, one from the Materials Project in space group Pmn2_1, lies 5 meV per atom below the crystal.", "The gap depends on the magnetic order: on the k-points of the final runs in r²SCAN+U, an order with opposed spins at +10.7 meV per V has a gap about 0.4 eV wider than the given order's."]}, "run_times": {"this_property": ["r²SCAN+U relaxation in a fixed cell, 7 runs (18 atoms, 196 k-points, spin-polarised): from 31 s (1 step) to 2.0 min (7 steps) on 16 vCPUs (AMD EPYC), summing to 9.6 min.", "r²SCAN+U single point with band energies, 3 runs (18 atoms, 196 k-points, bands at 60 k-points, spin-polarised): 27 to 37 s each on 16 vCPUs (AMD EPYC), summing to 97 s.", "Together these used 3.0 vCPU-hours."]}}